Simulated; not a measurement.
{"formula": "BaGa2Al2", "space_group": "P4/nmm", "property": "plasma frequency and Fermi velocity", "method": {"name": "r²SCAN", "program": "The DFT code and BoltzTraP2 26.3.1", "known_error": "In our tests on 28 metals, its plasma frequencies missed the measured ones by 13% in the median and were mostly too high, most of all in the magnets Fe and FeSn, at 1.7 and 2.6 times the measured."}, "caution": "Some of these results are doubtful; see the notes after them.", "values": {"plasma_frequency_eV": null, "rms_fermi_velocity_1e5_m_per_s": null, "resistivity_times_mean_free_path_1e-16_ohm_m2": null}, "structure": {"origin_choice": 2, "cell": {"a": 4.544, "c": 10.983}, "sites": [["Ba", "2c", 0.25, 0.25, 0.2474], ["Ga", "2a", 0.75, 0.25, 0], ["Ga", "2c", 0.25, 0.25, 0.6319], ["Al", "2b", 0.75, 0.25, 0.5], ["Al", "2c", 0.25, 0.25, 0.873]], "relaxed_in": "r²SCAN", "starting_structure": "a calculated one from the Alexandria database"}, "ground_state": {"method": "r²SCAN", "program": "dft", "energy_above_hull_meV_per_atom": 16, "magnetic_order": "none"}, "notes_on_the_results": {"notes": ["The sums over the Fermi surface are at 300 K, without spin–orbit coupling. The plasma frequency is Drude's, unscreened. All electrons are taken to have one mean free path λ, which isn't calculated. Correlations that make electrons heavier are left out. The figures below failed a check, so they are only a guide, and aren't given as values.", "The plasma frequency is 4.43 eV in the ab plane and 1.86 along c, with a root mean square of 3.77. The root-mean-square velocity is 7.45 × 10⁵ m/s. On their own k-mesh, these sums have 0.22 states per eV and atom at the Fermi level.", "The resistivity times λ is 20.8 × 10⁻¹⁶ Ω m² in the ab plane and 91.2 along c, with a harmonic mean of 28.0.", "These figures aren't quite converged: between the two densest k-meshes that were used, the lowest, the middle and the highest plasma frequency differ by 0.02, 0.18 and 0.18 eV, and their root mean square by 4%.", "These figures fail our check of the slopes at some points, where the interpolated ones are about 10% too shallow.", "The remaining notes are on the crystal's structure and ground state.", "The crystal lies 16 meV per atom above another structure of this formula, one from the Materials Project in space group I4/mmm."]}, "run_times": {"this_property": ["r²SCAN single point with band energies (10 atoms, 196 k-points, bands at 42 k-points): 15 s on 4 vCPUs (Intel Xeon).", "r²SCAN single point with band energies, 16 runs (10 atoms, 196 k-points): from 7 s (bands at 105 k-points) to 86 s (bands at 2,693 k-points) on 16 vCPUs, summing to 8.7 min.", "BoltzTraP2, band interpolation and Boltzmann transport, 5 runs (10 atoms, 5 bands): from 3 s (42 irreducible k-points) to 21 s (1,507 irreducible k-points) on 4 vCPUs (AMD EPYC), summing to 43 s.", "BoltzTraP2, band interpolation and Boltzmann transport, 2 runs (10 atoms, 5 bands): 99 s (3,969 irreducible k-points) and 13 min (10,773 irreducible k-points) on 32 vCPUs (AMD EPYC).", "Together these used 10 vCPU-hours."]}}